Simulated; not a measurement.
{"material": "amorphous Sn₇₉Al₂₁ oxide", "nominal_atomic_percent": {"Al": 7.25, "O": 65.46, "Sn": 27.29}, "how_its_cells_were_made": "The learned potential PET-MAD-S 1.6 cooled 6 melts of about 100 atoms (starting temperature 3200 to 3700 K) at 71 to 81 K/ps, with its pressure corrected to DFT's, to 45% of their starting temperature, and then to 300 K in a few ps. VASP, in r²SCAN+rVV10 without spin, then relaxed each glass's atoms and volume at 0 K. Springs kept the hot anions from pairing. So fast a quench leaves more disorder than a real glass has, and the composition may really crystallise or unmix.", "cell": "Number 1 of 6. One cell's values scatter about the glass's.", "atoms_in_the_cell": {"Al": 8, "O": 66, "Sn": 27}, "structure": {"method": "A learned potential's quench, last relaxed in r²SCAN+rVV10 by our DFT code.", "cubic_cell_side_angstrom": 10.828, "positions_angstrom": {"Al": [[7.43, 3.03, 1.72], [2.42, 0.88, 0.07], [3.61, 0.12, 8.35], [8.99, 4.67, 3.5], [7.47, 10.63, 1.28], [4.4, 7.32, 5.37], [5.86, 1.29, 6.52], [10.37, 4.68, 6.09]], "O": [[5.27, 7.92, 9.39], [2.65, 3.14, 6.91], [5.66, 0.14, 0.99], [3.84, 5.76, 8.5], [2.98, 1.82, 1.35], [1.17, 0.67, 4.8], [2.9, 8.21, 5.01], [1.77, 7.11, 7.5], [0.85, 5.75, 5.32], [7.08, 9.12, 0.27], [5.61, 7.28, 4.09], [2.97, 6.59, 2.96], [6.79, 1.6, 4.97], [8.44, 3.98, 8.95], [4.47, 4.58, 3.36], [5.22, 10.4, 8.92], [7.19, 9.91, 2.92], [1.84, 3.13, 4.23], [0.57, 5.3, 2.65], [6.95, 6.57, 1.96], [9.22, 10.22, 0.67], [7.39, 3.97, 3.35], [3.74, 5.66, 5.67], [2.37, 4.42, 1.02], [6.59, 10.43, 6.37], [8.52, 4.41, 6.29], [7.0, 4.11, 0.34], [1.06, 0.77, 7.56], [4.08, 0.75, 6.75], [10.64, 9.0, 6.62], [4.88, 5.65, 0.39], [0.08, 2.23, 1.85], [2.85, 1.42, 9.3], [9.49, 1.18, 8.95], [0.65, 8.32, 3.88], [1.25, 8.34, 1.49], [0.34, 2.67, 10.26], [4.49, 3.41, 9.25], [10.42, 5.54, 10.66], [3.2, 10.07, 0.26], [10.06, 3.71, 4.49], [6.83, 2.01, 7.94], [6.21, 4.95, 7.92], [8.08, 1.58, 0.91], [5.9, 2.31, 2.29], [4.43, 8.21, 1.67], [10.11, 5.97, 7.5], [9.13, 4.25, 1.71], [4.2, 1.79, 4.15], [9.23, 0.9, 3.5], [8.41, 9.53, 8.51], [9.14, 0.92, 6.31], [9.07, 6.43, 3.67], [10.7, 3.27, 7.16], [2.28, 7.1, 10.05], [2.61, 9.47, 8.62], [4.73, 8.19, 6.84], [5.27, 3.11, 6.1], [0.85, 0.06, 10.72], [8.51, 8.86, 4.85], [10.72, 8.25, 9.57], [7.31, 7.42, 6.95], [3.38, 10.37, 3.29], [1.68, 4.51, 9.09], [9.23, 7.52, 1.21], [8.11, 6.75, 9.67]], "Sn": [[1.04, 7.77, 5.78], [4.92, 6.28, 2.24], [2.71, 8.61, 2.94], [3.53, 7.68, 8.37], [10.14, 10.57, 7.61], [3.39, 4.87, 10.27], [8.78, 2.58, 7.48], [7.99, 10.79, 4.74], [5.72, 3.16, 4.13], [7.49, 7.9, 3.48], [0.59, 6.28, 9.01], [9.98, 1.19, 0.17], [10.7, 7.17, 2.51], [2.39, 5.01, 4.03], [5.1, 9.29, 0.02], [8.3, 5.74, 0.54], [0.45, 4.06, 0.97], [4.28, 4.39, 7.2], [2.73, 1.64, 5.48], [6.45, 9.01, 7.78], [8.04, 5.81, 7.75], [8.84, 8.64, 10.26], [6.47, 3.52, 9.31], [0.02, 1.96, 3.85], [4.39, 0.95, 2.32], [1.32, 2.58, 8.41], [1.56, 9.0, 10.44]]}}, "density": {"method": "The volume that VASP's r²SCAN+rVV10 gave after the learned potential's quench.", "known_error": "It was 4% from the measured density (root mean square) in 45 oxide glasses and dense films.", "g_per_cm3": 5.86}, "thermal_conductivity": {"method": "Calculated by the harmonic theory of Allen and Feldman, in r²SCAN+rVV10 without spin, by our plane-wave PAW DFT code. That relaxed the cell's atoms again at its volume, to 0.003 eV/Å, and found its force constants by perturbation theory, at 500 eV and Γ. They were interpolated to 4×4×4 wavevectors, with the long-ranged forces of the Born charges. A mode's diffusivity sums its couplings to the others by the heat flux, and we gave that sum's delta function a Gaussian's standard deviation of 1.2 meV, which is four spacings of the lower half of the modes. The modes have Bose–Einstein statistics, and the structure is frozen at every temperature. Anharmonicity, the long free paths of sound waves, any electrons' heat and a film's interfaces are left out.", "known_error": "It usually reads low, and it failed its check on films. For about 55 bulk oxide glasses at room temperature, it gave a median 0.8 of the measured value, and 0.65 to 1.1 for eight in ten. About a quarter of those were measured as diffusivities, which we multiplied by our own heat capacities. For 19 oxide and nitride films the median was 0.8 too, but that range was 0.5 to 1.6, and it predicted the changes between one laboratory's films no better than assuming none. In–Zn and In–Ga–Zn oxides read 0.45 to 0.75, and no oxide of Hf or Zr could be checked. Other temperatures are nearly unchecked, and the cold values can be much lower still, as Si₃N₄'s was at 100 K.", "at_300_k_w_per_m_k": 0.782, "along_x_y_and_z_at_300_k_w_per_m_k": [0.829, 0.76, 0.758], "by_temperature_w_per_m_k": {"100 K": 0.403, "150 K": 0.549, "200 K": 0.653, "250 K": 0.728, "300 K": 0.782, "400 K": 0.851, "500 K": 0.889, "600 K": 0.912}}, "dielectric_response": {"method": "Perturbation theory in r²SCAN+rVV10 by our DFT code, on a shifted 2×2×2 mesh, with the ions' part from the harmonic modes at Γ. One soft mode can dominate that part in a cell.", "known_error": "These weren't themselves checked against measurements. In 356 oxide cells both constants were a median 2% above those of a method in VASP, whose static constant erred by about 25% against measured oxides. That one was 1.6 to 1.8 times too high for five of nine films with much La or Zr, and only 0.4 to 0.6 of the four highest measured constants, those of Nb₂O₅, SrTa₂O₆, LaLuO₃ and a bismuth borate.", "electronic_dielectric_constant": 3.92, "static_dielectric_constant": 12.0, "mean_born_charges_e": {"Al": 2.93, "O": -2.01, "Sn": 4.03}}, "run_times": ["r²SCAN+rVV10 relaxation, perturbation theory with a field and Allen–Feldman sums in our DFT code (101 atoms): 558 s on 16 vCPUs (AMD EPYC)."]}